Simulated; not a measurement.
{"step": "CH3NC(CH3)NCH2* → CH2NC(CH3)NCH2* + H*", "face": "δ-Ni₂Si(100)", "about": "Part of a network of reactions for the thermal atomic layer deposition of Ni2Si on itself. The slab was cut from the crystal at rev-vdW-DF2's lattice (a = 5.016, b = 3.715, c = 7.040 Å), and is 6.9 Å thick, with its lowest 44% of atoms held and Ni outermost. In rev-vdW-DF2 it had the lowest surface energy, by only 1 to 3%, of 57 endings of 9 low-index faces that aren't polar, each in its smallest cell, at chemical potentials midway between those of the film's equilibria with its two neighbouring solids. In rev-vdW-DF2's tests of this slab with Cl, CO and an adatom, a finer k-mesh than the energies' moved an energy of adsorption by up to 0.007 eV (0.5%), a wider cell (where the site was the same) by 0.009 eV (0.7%), and more held layers by 0.07 eV (5.0%), where the percentages are of those energies' mean size. The film is taken to be this form of the crystal, though it may grow in another, or be amorphous.", "method": "Plane-wave PAW DFT in our DFT code. rev-vdW-DF2 made the structures and vibrations, from starts that learned potentials proposed, and r²SCAN+rVV10, optB88-vdW and RPBE are single points on those structures. optB88-vdW is close kin to rev-vdW-DF2, so their agreement shows little, and RPBE has no dispersion, so it binds large fragments too weakly. A star marks what is adsorbed. Each fragment is alone in its cell on a clean face, where a film that grows is crowded and rough. Energies are electronic, with no zero-point energy unless they say so. The slab is Ni48Si24, with its lowest 32 atoms held, in a cell of 1.05 nm² by 25 Å, with a dipole correction. Its k-mesh is 2×2 shifted for structures and 3×3 for energies, which are extrapolated from a Gaussian smearing of 0.2 eV. Each energy had a search for lower electronic states. rev-vdW-DF2's also tested for a magnet, and the other methods have spin only where it found one. Wavenumbers are with the slab held still, so by the reduced mass the stretch of a bond to one of its atoms is too low, by up to about half where that atom is much the lighter. Reactants and products are each at their lowest found, and apart, from runs that aren't among those timed here. Free molecules and solids were relaxed in rev-vdW-DF2 too, in cells and meshes of their own, and each method has one cutoff for them and the slab. Atoms count as bonded within 1.22 times the sum of their covalent radii plus 0.1 Å, and hollows of different stacking aren't told apart.", "search": "The learned potential PET-MAD began 18 scans and 40 guesses with the bonds half made, and refined the lowest, which it also tried at 24 other places. Another learned potential climbed from 32 copies of the lowest tops. DFT tried 3 of the lowest paths, and a lower one may exist. Moves between sites and conformers are taken to be faster than the step. One calculator jumped between all these structures, which is the likely cause of any warning on its trajectory's energy.", "known_errors": ["Against 15 barriers of small molecules on Ru, Rh, Ir and NiAl, derived from measurements (three are those of functionals that match molecular beams, one of them RPBE), the mean absolute error was 0.41 eV (46% of the mean size) in rev-vdW-DF2, 0.50 (55%) in r²SCAN+rVV10, 0.35 (39%) in optB88-vdW and 0.16 (18%) in RPBE. On average rev-vdW-DF2 put the 7 from the gas 0.56 eV (77%) too low, the 5 splittings on the surface 0.29 eV (31%) too low and the 3 recombinations 0.28 eV (22%) too high. In rev-vdW-DF2, 29 differences between them of over 0.2 eV (0.87 on average) were 58% off, and 86% had the right sign. So rev-vdW-DF2 missed our pass mark (0.2 eV and 25%, with differences under 50% off and 85% right in sign). RPBE met it. Trends between faces are barely tested. No measured case had a halogen, a precursor or a large ligand, or was on Mo or a silicide.", "A random 162 steps were searched again on PET-MAD alone, about three times as hard and from another seed. In rev-vdW-DF2 its top was over 0.1 eV lower (about 14% of a typical barrier) in 24, and that much higher in 11. Only 10 of the lower ones were converged saddles that lead to the products, and those were at most 0.5 eV lower.", "As a test of the program alone, VASP made r²SCAN+rVV10 single points on the same structures for 1099 steps of smaller fragments without spin. Its barriers differed from our DFT code's by a mean 0.004 eV (0.6% of their mean size), and by at most 0.03."], "outcome": "The top is a saddle that was converged on DFT's forces, with a negative curvature along its mode. DFT relaxations from its two sides gave the structures before and after it. Those could stop at 0.05 eV/Å, so either may be a shelf and no true minimum.", "top_above_the_reactants_eV": {"rev-vdW-DF2": 1.09, "r²SCAN+rVV10": 1.11, "optB88-vdW": 1.21, "RPBE": 1.39, "range": "0.30 eV, 25% of their mean size (0.12 eV without RPBE)"}, "top_above_the_free_molecule_eV": {"rev-vdW-DF2": -1.68, "r²SCAN+rVV10": -2.0, "optB88-vdW": -1.54, "RPBE": -0.08, "range": "1.92 eV, 145% of their mean size (0.46 eV without RPBE)", "signs": "agree"}, "reaction_energy_eV": {"rev-vdW-DF2": 0.59, "r²SCAN+rVV10": 0.6, "optB88-vdW": 0.68, "RPBE": 0.89, "range": "0.30 eV, 43% of their mean size (0.09 eV without RPBE)", "signs": "agree"}, "rates": {"about": "By transition-state theory, at kT/h over the highest in free energy of the top and the two sides, with no tunnelling, diffusion or count of equivalent paths. Where two fragments meet, a constant is per site, and is to be multiplied by both coverages. The adsorbate's atoms vibrate harmonically on a rigid slab, with imaginary modes and those under 50 cm⁻¹ raised to that, which understates the entropy of what is loosely bound.", "°C": [200, 300, 400], "forward": {"rev-vdW-DF2_zero_point_change_to_the_top_eV": -0.16, "rev-vdW-DF2_prefactor_over_the_top_at_300_°C_per_s": "5.9e+11", "log10_rate_constant_per_s": {"rev-vdW-DF2": [1.8, 3.6, 4.9], "r²SCAN+rVV10": [1.6, 3.4, 4.7], "optB88-vdW": [0.6, 2.5, 3.9], "RPBE": [-1.4, 0.9, 2.6], "range": [3.2, 2.7, 2.3], "range_without_RPBE": [1.2, 1.1, 1.0]}}, "backward": {"rev-vdW-DF2_zero_point_change_to_the_top_eV": -0.01, "rev-vdW-DF2_prefactor_over_the_top_at_300_°C_per_s": "8.6e+12", "log10_rate_constant_per_s": {"rev-vdW-DF2": [7.6, 8.6, 9.2], "r²SCAN+rVV10": [7.5, 8.5, 9.1], "optB88-vdW": [7.3, 8.3, 9.0], "RPBE": [7.6, 8.5, 9.2], "range": [0.3, 0.3, 0.2], "range_without_RPBE": [0.3, 0.3, 0.2]}}, "from_the_gas": {"about": "Of an ideal gas that is trapped at every collision, and then either leaves or takes this step, on 15 sites a nm².", "collisions_per_site_and_s_at_10_Pa": [8800.0, 8000.0, 7400.0], "log10_chance_per_collision": {"rev-vdW-DF2": [0.0, 0.0, 0.0], "r²SCAN+rVV10": [0.0, 0.0, 0.0], "optB88-vdW": [0.0, 0.0, 0.0], "RPBE": [-5.4, -5.6, -5.7], "range": [5.4, 5.6, 5.7], "range_without_RPBE": [0.0, 0.0, 0.0]}}}, "in_rev-vdW-DF2": {"apart": {"CH3NC(CH3)NCH2*": "C to 1 Ni; N to 1 Si; N to 1 Ni", "CH2NC(CH3)NCH2*": "C to 1 Ni (×2); N to 1 Si; N to 1 Ni", "H*": "H to 2 Ni"}, "along_the_path": {"before": {"eV_against_the_top_on_the_structures_mesh": -1.1, "parting_C11–H12_Å": 1.1, "bonded": "C to 1 Ni; N to 1 Si; N to 1 Ni"}, "top": {"eV_against_the_top_on_the_structures_mesh": 0.0, "parting_C11–H12_Å": 1.6, "bonded": "C to 1 Ni (×2); N to 1 Si; N to 1 Ni; H to 1 Ni"}, "after": {"eV_against_the_top_on_the_structures_mesh": -0.46, "parting_C11–H12_Å": 2.52, "bonded": "C to 1 Ni (×2); N to 1 Si; N to 1 Ni; H to 2 Ni"}}, "at_the_top": {"bonds_to_the_slab_Å": {"C1–Ni(s)": [2.0], "N4–Si(s)": [1.83], "N10–Ni(s)": [1.95], "C11–Ni(s)": [2.19], "H12–Ni(s)": [1.54]}, "own_bonds_Å": {"C1–N4": 1.45, "N4–C5": 1.34, "C5–C6": 1.5, "C5–N10": 1.34, "N10–C11": 1.42}, "bader_charge_e": -0.94, "bader_charges_e": {"C1": 0.17, "N4": -1.41, "C5": 1.0, "C6": 0.02, "N10": -1.09, "C11": 0.24}, "work_function_eV": {"clean": 4.95, "with_it": 4.01}, "d_band_centre_of_the_bonded_atoms_when_clean_eV": -1.44, "largest_move_of_a_slab_atom_Å": 0.48, "wavenumbers_cm-1": "968i 77 102 138 166 184 231 268 316 340 413 482 496 540 554 603 654 756 833 951 986 1009 1054 1098 1140 1157 1191 1346 1366 1402 1404 1417 1443 1448 1772 2920 2937 2964 3009 3016 3034 3052", "structure_Å": "C1 0.00 0.00 1.37; H2 0.61 -0.80 1.81; H3 -0.93 0.15 1.94; N4 0.77 1.21 1.20; C5 0.73 2.34 1.92; C6 -0.21 2.45 3.08; H7 0.17 3.13 3.85; H8 -1.19 2.82 2.74; H9 -0.37 1.46 3.54; N10 1.53 3.35 1.53; C11 1.24 4.69 1.92; H12 1.39 5.92 0.91; H13 0.38 4.82 2.59; H14 2.13 5.18 2.34; Ni(s) -0.36 -0.51 -0.52; Si(s) 1.25 1.24 -0.57; Ni(s) 2.71 3.06 0.01; Ni(s) 0.23 5.34 0.09"}}, "notes": ["No barrier was sought between the gas and its adsorbed state."], "run_times": ["a search for a fragment's poses with the learned potential PET-MAD (86 atoms): 690 s on 16 vCPUs (AMD EPYC).", "a search for a step's saddles with the learned potential PET-MAD (86 atoms): 1,010 s on 16 vCPUs (AMD EPYC).", "rev-vdW-DF2 search for a saddle and its ends in our DFT code, with the learned potential PET-MAD choosing the steps (86 atoms): 781 s on 16 vCPUs (AMD EPYC).", "rev-vdW-DF2 relaxation of a slab in our DFT code (72 atoms): 23 s on 16 vCPUs (AMD EPYC).", "rev-vdW-DF2 single point on a slab in our DFT code, with a search for lower electronic states, 3 runs (72 to 86 atoms): 17 to 309 s each on 16 vCPUs (AMD EPYC).", "r²SCAN+rVV10 single point on a slab in our DFT code, with a search for lower electronic states, 2 runs (72 to 86 atoms): 100 to 204 s each on 16 vCPUs (AMD EPYC).", "optB88-vdW single point on a slab in our DFT code, with a search for lower electronic states, 2 runs (72 to 86 atoms): 37 to 68 s each on 16 vCPUs (AMD EPYC, Intel Xeon).", "RPBE single point on a slab in our DFT code, with a search for lower electronic states, 2 runs (72 to 86 atoms): 30 to 47 s each on 16 vCPUs (AMD EPYC).", "searches for saddles and their ends with a learned potential, and not DFT (86 atoms): 18 s on one shared H100.", "rev-vdW-DF2 force constants of an adsorbate by finite differences in our DFT code, 3 runs (86 atoms): 446 to 1,407 s each on 16 vCPUs (AMD EPYC, Intel Xeon)."]}